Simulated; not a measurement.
{"formula": "MoPd7", "space_group": "I4/mmm", "property": "magnetic ground state among collinear orders", "method": {"name": "r²SCAN", "program": "dft", "known_error": "On metals with no moment on V to Ni or in an f shell in our tests, it told rightly whether a magnet has a net moment or is an antiferromagnet in 4 of 7, gave moments to 7 of 18 that have no magnetic order, and made weak magnets' moments several times too large. Its competing phases and elements may have used any of our builds. Put on one zero, their energies agreed within 0.13 meV per atom in nine of ten, but about one magnetic run in fifty ended in another state."}, "notes": ["The moments are spins alone, and a site's is that within a sphere whose radius is about 0.4 of its atom's shortest bond.", "r²SCAN can give a metal moments that are too large, or that the real one lacks, and can choose the wrong order."], "caution": "Some of these results are doubtful; see the notes after them.", "structure": {"cell": {"a": 3.922, "c": 15.501}, "sites": [["Mo", "2a", 0, 0, 0], ["Pd", "2b", 0, 0, 0.5], ["Pd", "4e", 0, 0, 0.2513], ["Pd", "8g", 0, 0.5, 0.1206]], "relaxed_in": "r²SCAN", "starting_structure": "a calculated one from the Alexandria database"}, "values": {"magnetic_order": "antiferromagnetic", "kind_of_order_is_decided_in_this_method": false, "net_moment_μB_per_formula_unit": 0.0, "site_moments_μB": {"Mo": [0.54, -0.54]}, "list_of_orders": [{"order": "the ground state's order (spins opposed in all of the Mo–Mo pairs at 3.92 Å and half at 8.23 Å)", "energy_meV_per_magnetic_atom": -3.1}, {"order": "parallel spins", "energy_meV_per_magnetic_atom": 0}, {"order": "spins opposed in none of the Mo–Mo pairs at 3.92 Å and all at 8.23 Å", "energy_meV_per_magnetic_atom": 8.1}, {"order": "no moments", "energy_meV_per_magnetic_atom": 10.5}]}, "ground_state": {"method": "r²SCAN", "program": "dft", "energy_above_hull_meV_per_atom": 35}, "notes_on_the_results": {"notes": ["By their coarse meshes of k-points, the list's energies can be several meV off.", "The magnetic order is undecided, since the lowest states are too close to rank with confidence. One of them has a net moment of 0.7 μB per formula unit, and the values are for another. Spins are opposed in all of the Mo–Mo pairs at 3.92 Å and in none at 5.55 Å. The spins form alternating (110) layers, 2.8 Å apart.", "This is the lowest state found from six collinear starts. The list's distances and energies, per Mo, are from rougher runs with fewer k-points, on the structure relaxed from parallel spins. With the full k-points, and relaxed only where that promised a gain, this state lies 2.3 meV per Mo below parallel spins. Relaxing this order promised next to no gain, so its structure is the one to which the parallel start relaxed."]}}